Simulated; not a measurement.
{"formula": "Ba3O2(PO4)", "space_group": "Cm", "property": "orbital make-up of the electronic states", "method": {"name": "r²SCAN, with Löwdin's projections of the states", "program": "our DFT code", "known_error": "In our tests on 61 crystals, our DFT code and VASP agreed within 0.05 eV on a centre and 1 point on a share nine times in ten, but another choice of orbitals often changes a share by 10 to 60% of itself, and typically moves a centre by 0.1 eV, or by 0.3 for an early metal's d and 0.7 for a metal's p."}, "notes": ["Our DFT code projects the states on free atoms' orbitals, made orthogonal by Löwdin's method, and our own script averages over energy, so counts and shares are approximate.", "A shell's centre is the mean energy of the middle 80% of its filled states, over all its element's atoms, and its marks are the means around their 10% and 90% points. Its count includes its share of the bonds, so a formally empty shell has one too.", "What a shell has below the lowest energy that is counted, as in the 2s bands of N, O and F, is left out, so its count can be short.", "Energies are from the valence-band top, and states are counted down to −12 eV, or −17 for Ba 5p. A shell may have gaps between its marks, so its centre is a mean and needn't be a level. Weight in a distant band can pull a mark far out, and the centre too.", "The shares of the highest filled and the lowest empty state are means over any states that are degenerate with them. Those within 0.3 eV can differ, since a flatter band nearby can outweigh that state.", "The rest of the states lies in shells that aren't named, such as most elements' outer s, or in no orbital, as between the atoms. Most metals' empty p shells aren't projected on, so their neighbours' counts and shares take in part of that weight.", "The empty d shell of Ba is projected on for the shares, and not for the counts.", "The d shell of Ba is wide enough to take in part of the neighbours' states, so its weight in the filled states can be too high.", "These states are calculated without spin–orbit coupling, which would split Ba 5p.", "The remaining notes are on the crystal's structure and ground state.", "Where the moments lie on non-metals, the gap in r²SCAN can be far narrower than a hybrid functional's.", "r²SCAN can choose the wrong magnetic order, or give one to a crystal that really has none."], "caution": "The crystal's structure or ground state is in some doubt; see the notes after the results.", "values": {"filled_shells": {"Ba 5p": {"electrons_per_atom": 5.9, "centre_eV": -10.47, "lower_mark_eV": -10.9, "upper_mark_eV": -9.1}, "P 3p": {"electrons_per_atom": 1.1, "centre_eV": -5.0, "lower_mark_eV": -5.2, "upper_mark_eV": -3.7}, "O 2p": {"electrons_per_atom": 5.2, "centre_eV": -2.04, "lower_mark_eV": -5.5, "upper_mark_eV": -0.4}}, "shares_within_0.3_eV_of_the_valence_band_top_percent": {"O 2p": 87, "Ba 5d": 6, "the rest": 6}, "shares_within_0.3_eV_of_the_conduction_band_bottom_percent": {"O 2p": 89, "Ba 5d": 7, "the rest": 4}, "shares_of_the_highest_filled_state_percent": {"O 2p": 90, "Ba 5d": 5, "the rest": 5}, "shares_of_the_lowest_empty_state_percent": {"O 2p": 87, "Ba 5d": 7, "the rest": 6}}, "structure": {"cell": {"a": 13.269, "b": 10.46, "c": 5.514, "beta": 90.54}, "sites": [["Ba", "2a", 0, 0, 0], ["Ba", "2a", 0.2146, 0, 0.5056], ["Ba", "4b", 0.0029, 0.3059, 0.4736], ["Ba", "4b", 0.2311, 0.3041, 0.9773], ["P", "2a", 0.4147, 0, 0.9303], ["P", "2a", 0.8108, 0, 0.4425], ["O", "2a", 0.4065, 0, 0.2103], ["O", "2a", 0.5258, 0, 0.8457], ["O", "2a", 0.7006, 0, 0.3462], ["O", "2a", 0.8149, 0, 0.7223], ["O", "4b", 0.1048, 0.1637, 0.757], ["O", "4b", 0.1172, 0.1618, 0.2162], ["O", "4b", 0.3616, 0.1206, 0.8239], ["O", "4b", 0.3652, 0.3789, 0.3453]], "relaxed_in": "r²SCAN", "starting_structure": "a calculated one from the Alexandria database"}, "ground_state": {"method": "r²SCAN", "program": "our DFT code", "energy_above_hull_meV_per_atom": 115, "magnetic_order": "antiferromagnetic"}, "notes_on_the_results": {"notes": ["The highest energy at which Ba 5p holds most of the states is −9.49 eV, and the next band begins 2.10 eV above that.", "The remaining notes are on the crystal's structure and ground state.", "The crystal's relaxation began in space group Cmc2_1 with 20 atoms in the primitive cell, and didn't keep that symmetry.", "Against the structure on which the magnetic orders were first compared, the lowest one's relaxation strains the crystal by up to 1.1% and shifts atoms by up to 0.12 Å."]}, "run_times": {"this_property": ["Our DFT code, r²SCAN single point with density of states, 2 runs (40 atoms, 3×3×3 k-mesh, 252-point k-mesh for the density of states, spin-polarised): 16 to 17 min each on 16 vCPUs (AMD EPYC).", "Of these, the runs added for the analysis of the shells (methods run: r²SCAN) used 4.2 vCPU-hours.", "Of these, the runs added for the analysis of the band edges (methods run: r²SCAN) used 4.6 vCPU-hours.", "A calculation may also rest on runs that weren't added for it."]}}